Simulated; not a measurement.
{"step": "TaCp2N* → TaCpN* + (Cp)*", "abbreviations": {"Cp": "cyclopentadienyl, C5H5"}, "face": "ε-TaN(10-11)", "about": "Part of a network of reactions for the thermal atomic layer deposition of TaN on itself. The slab was cut from the crystal at rev-vdW-DF2's lattice (a = 5.210, c = 2.913 Å), and is 9.2 Å thick, with its lowest 58% of atoms held and N outermost. In rev-vdW-DF2 it had the lowest surface energy of 12 endings with the film's own formula, of 4 low-index faces that aren't polar, each in its smallest cell. In rev-vdW-DF2's tests of this slab with Cl, CO and an adatom, a finer k-mesh than the energies' moved an energy of adsorption by up to 0.02 eV (0.7%), a wider cell (where the site was the same) by 0.006 eV (0.3%), and more held layers by 0.03 eV (1.1%), where the percentages are of those energies' mean size. Vibrations are taken on a rigid slab, so by the reduced mass the stretch of a bond to one of its N, other than H's, can be a quarter or more too low. The film is taken to be this form of the crystal, though it may grow in another, or be amorphous.", "method": "Plane-wave PAW DFT in our DFT code. rev-vdW-DF2 made the structures and vibrations, from starts that learned potentials proposed, and r²SCAN+rVV10, optB88-vdW and RPBE are single points on those structures. optB88-vdW is close kin to rev-vdW-DF2, so their agreement shows little, and RPBE has no dispersion, so it binds large fragments too weakly. A star marks what is adsorbed. Each fragment is alone in its cell on a clean face, where a film that grows is crowded and rough. Energies are electronic, with no zero-point energy unless they say so. The slab is Ta84N84, with its lowest 98 atoms held, in a cell of 1.96 nm² by 27.5 Å, with a dipole correction. Its k-mesh is 2×2 shifted for structures and 2×2 shifted for energies, which are extrapolated from a Gaussian smearing of 0.2 eV. Each energy had a search for lower electronic states. rev-vdW-DF2's also tested for a magnet, and the other methods have spin only where it found one. Wavenumbers are with the slab held still, so by the reduced mass the stretch of a bond to one of its atoms is too low, by up to about half where that atom is much the lighter. Reactants and products are each at their lowest found, and apart, from runs that aren't among those timed here. Atoms count as bonded within 1.22 times the sum of their covalent radii plus 0.1 Å, and hollows of different stacking aren't told apart.", "search": "The learned potential PET-MAD began 32 scans, and refined the lowest, which it also tried at 24 other places. Another learned potential climbed from 32 copies of the lowest tops. DFT tried 3 of the lowest paths, and a lower one may exist. Moves between sites and conformers are taken to be faster than the step. One calculator jumped between all these structures, which is the likely cause of any warning on its trajectory's energy.", "known_errors": ["Against 15 barriers of small molecules on Ru, Rh, Ir and NiAl, derived from measurements (three are those of functionals that match molecular beams, one of them RPBE), the mean absolute error was 0.41 eV (46% of the mean size) in rev-vdW-DF2, 0.50 (55%) in r²SCAN+rVV10, 0.35 (39%) in optB88-vdW and 0.16 (18%) in RPBE. On average rev-vdW-DF2 put the 7 from the gas 0.56 eV (77%) too low, the 5 splittings on the surface 0.29 eV (31%) too low and the 3 recombinations 0.28 eV (22%) too high. In rev-vdW-DF2, 29 differences between them of over 0.2 eV (0.87 on average) were 58% off, and 86% had the right sign. So rev-vdW-DF2 missed our pass mark (0.2 eV and 25%, with differences under 50% off and 85% right in sign). RPBE met it. Trends between faces are barely tested. No measured case had a halogen, a precursor or a large ligand, or was on Mo or a silicide.", "In all 26 whole reactions that were checked against tabulated enthalpies (of metal halides, carbonyls and RuO₄), all four methods put the way from the gaseous precursor to the film too far uphill, by a mean 1.6 to 1.9 eV a molecule (47% to 57% of the mean size). Their spread doesn't show this error, and how it's shared among the steps is unknown.", "A random 162 steps were searched again on PET-MAD alone, about three times as hard and from another seed. In rev-vdW-DF2 its top was over 0.1 eV lower (about 14% of a typical barrier) in 24, and that much higher in 11. Only 10 of the lower ones were converged saddles that lead to the products, and those were at most 0.5 eV lower.", "As a test of the program alone, VASP made r²SCAN+rVV10 single points on the same structures for 1099 steps of smaller fragments without spin. Its barriers differed from our DFT code's by a mean 0.004 eV (0.6% of their mean size), and by at most 0.03."], "outcome": "The top is a saddle that was converged on DFT's forces, with a negative curvature along its mode. DFT relaxations from its two sides gave the structures before and after it. Those could stop at 0.05 eV/Å, so either may be a shelf and no true minimum.", "top_above_the_reactants_eV": {"rev-vdW-DF2": 0.26, "r²SCAN+rVV10": 0.27, "optB88-vdW": 0.22, "RPBE": 0.17, "range": "0.10 eV, 43% of their mean size (0.05 eV without RPBE)"}, "reaction_energy_eV": {"rev-vdW-DF2": -0.8, "r²SCAN+rVV10": -0.8, "optB88-vdW": -0.7, "RPBE": -0.6, "range": "0.20 eV, 28% of their mean size (0.10 eV without RPBE)", "signs": "agree"}, "rates": {"about": "By transition-state theory, at kT/h over the highest in free energy of the top and the two sides, with no tunnelling, diffusion or count of equivalent paths. Where two fragments meet, a constant is per site, and is to be multiplied by both coverages. The adsorbate's atoms vibrate harmonically on a rigid slab, with imaginary modes and those under 50 cm⁻¹ raised to that, which understates the entropy of what is loosely bound.", "°C": [200, 300, 400], "forward": {"rev-vdW-DF2_zero_point_change_to_the_top_eV": -0.01, "rev-vdW-DF2_prefactor_over_the_top_at_300_°C_per_s": "9.5e+12", "log10_rate_constant_per_s": {"rev-vdW-DF2": [10.2, 10.8, 11.1], "r²SCAN+rVV10": [10.2, 10.7, 11.1], "optB88-vdW": [10.7, 11.1, 11.4], "RPBE": [11.2, 11.6, 11.8], "range": [1.0, 0.9, 0.7], "range_without_RPBE": [0.5, 0.4, 0.3]}}, "backward": {"rev-vdW-DF2_zero_point_change_to_the_top_eV": -0.04, "rev-vdW-DF2_prefactor_over_the_top_at_300_°C_per_s": "3.8e+12", "log10_rate_constant_per_s": {"rev-vdW-DF2": [1.6, 3.6, 4.9], "r²SCAN+rVV10": [1.5, 3.5, 4.9], "optB88-vdW": [3.1, 4.8, 6.0], "RPBE": [4.7, 6.1, 7.1], "range": [3.2, 2.6, 2.2], "range_without_RPBE": [1.6, 1.3, 1.1]}}}, "in_rev-vdW-DF2": {"apart": {"TaCp2N*": "Ta to 1 N and 2 Ta; C to 1 Ta (×4); H to 1 Ta; C to 2 Ta; N to 2 Ta", "TaCpN*": "Ta to 2 N and 4 Ta; C to 1 Ta; N to 2 Ta", "(Cp)*": "C to 1 Ta (×2); C to 2 Ta; C to 3 Ta"}, "along_the_path": {"before": {"eV_against_the_top_on_the_structures_mesh": -0.25, "parting_Ta1–C20_Å": 2.32, "bonded": "Ta to 1 N and 2 Ta; C to 1 Ta (×4); H to 1 Ta; C to 2 Ta; N to 2 Ta"}, "top": {"eV_against_the_top_on_the_structures_mesh": 0.0, "parting_Ta1–C20_Å": 3.29, "bonded": "Ta to 1 N and 2 Ta; C to 1 Ta (×3); C to 2 Ta; N to 2 Ta"}, "after": {"eV_against_the_top_on_the_structures_mesh": -0.81, "parting_Ta1–C20_Å": 4.13, "bonded": "Ta to 1 N and 3 Ta; C to 1 Ta (×3); C to 3 Ta; C to 2 Ta; N to 2 Ta"}}, "at_the_top": {"bonds_to_the_slab_Å": {"Ta1–N(s)": [1.99], "Ta1–Ta(s)": [2.82, 2.93], "C2–Ta(s)": [2.62], "C12–Ta(s)": [2.38], "C14–Ta(s)": [2.32, 2.65], "C16–Ta(s)": [2.24], "N22–Ta(s)": [2.04, 2.27]}, "own_bonds_Å": {"Ta1–C2": 2.34, "Ta1–C4": 2.38, "C2–C4": 1.45, "Ta1–C6": 2.48, "C4–C6": 1.42, "Ta1–C8": 2.5, "C6–C8": 1.43, "Ta1–C10": 2.48, "C2–C10": 1.43, "C8–C10": 1.42, "C12–C14": 1.53, "C14–C16": 1.52, "C16–C18": 1.45, "C12–C20": 1.48, "C18–C20": 1.37, "Ta1–N22": 1.91}, "bader_charge_e": -1.45, "bader_charges_e": {"Ta1": 1.69, "C2": -0.29, "C4": -0.18, "C6": -0.13, "C8": -0.16, "C10": -0.14, "C12": -0.31, "C14": -0.41, "C16": -0.29, "C18": -0.05, "C20": -0.08, "N22": -1.48}, "work_function_eV": {"clean": 4.27, "with_it": 3.81}, "d_band_centre_of_the_bonded_atoms_when_clean_eV": 0.91, "largest_move_of_a_slab_atom_Å": 0.11, "wavenumbers_cm-1": "2i 61 67 100 107 124 133 174 192 226 249 271 287 294 306 320 396 537 552 579 598 666 685 749 773 777 786 788 802 810 822 829 845 860 874 926 928 929 933 996 1004 1031 1035 1050 1064 1091 1136 1192 1218 1253 1309 1320 1344 1399 1400 1478 2720 2767 2960 3056 3090 3113 3128 3135 3146 3161", "structure_Å": "Ta1 0.00 0.00 1.50; C2 0.24 -2.27 1.98; H3 0.44 -3.16 1.32; C4 -1.07 -1.88 2.47; H5 -2.02 -2.22 2.06; C6 -0.89 -1.02 3.58; H7 -1.67 -0.54 4.15; C8 0.52 -0.86 3.79; H9 0.97 -0.24 4.56; C10 1.20 -1.69 2.86; H11 2.28 -1.81 2.76; C12 4.00 1.35 1.23; H13 4.90 0.73 1.45; C14 4.30 2.85 1.09; H15 5.29 3.18 1.46; C16 3.10 3.50 1.74; H17 3.20 4.51 2.17; C18 2.41 2.48 2.51; H19 1.59 2.70 3.20; C20 2.95 1.25 2.26; H21 2.67 0.32 2.75; N22 -1.28 1.15 0.65; Ta(s) -0.04 1.03 -1.24; Ta(s) 0.83 -1.77 -0.53; N(s) 1.42 0.14 0.11; Ta(s) 3.22 0.42 -0.82; Ta(s) 5.62 2.86 -1.20; Ta(s) 2.90 3.85 -0.46; Ta(s) -2.76 1.98 -0.47"}}, "notes": ["Whatever has over nine atoms other than H is in a wider cell than the rest. Each energy is taken against its own cell's clean slab."], "doubts": ["Some of these results are doubtful; see the notes after them."], "notes_on_the_results": {"doubts": ["TaCp2N* has a ring that lies on the slab, and holds its Ta by only one carbon, so it's well on the way to splitting."]}, "run_times": ["a search for a fragment's poses with the learned potential PET-MAD (190 atoms): 2,059 s on 16 vCPUs (Intel Xeon).", "a search for a step's saddles with the learned potential PET-MAD (190 atoms): 3,305 s on 16 vCPUs (AMD EPYC).", "rev-vdW-DF2 search for a saddle and its ends in our DFT code, with the learned potential PET-MAD choosing the steps, 2 runs (190 atoms): 7,794 to 13,660 s each on 16 vCPUs (Intel Xeon).", "rev-vdW-DF2 relaxation of a slab in our DFT code (168 atoms): 202 s on 16 vCPUs (Intel Xeon).", "a run of our DFT code that needed more memory, 2 runs (168 to 190 atoms): 312 to 422 s each on 16 vCPUs (AMD EPYC).", "rev-vdW-DF2 single point on a slab in our DFT code, with a search for lower electronic states, 2 runs (168 to 190 atoms): 890 to 2,798 s each on 32 vCPUs (AMD EPYC, Intel Xeon).", "r²SCAN+rVV10 single point on a slab in our DFT code, with a search for lower electronic states, 2 runs (168 to 190 atoms): 612 to 1,000 s each on 16 vCPUs (AMD EPYC, Intel Xeon).", "optB88-vdW single point on a slab in our DFT code, with a search for lower electronic states, 2 runs (168 to 190 atoms): 496 to 985 s each on 16 vCPUs (Intel Xeon).", "RPBE single point on a slab in our DFT code, with a search for lower electronic states, 2 runs (168 to 190 atoms): 194 to 431 s each on 16 vCPUs (Intel Xeon).", "rev-vdW-DF2 single point on a slab in our DFT code, with a search for lower electronic states (168 atoms): 192 s on 16 vCPUs (AMD EPYC).", "searches for saddles and their ends with a learned potential, and not DFT (190 atoms): 31 s on one shared H100.", "rev-vdW-DF2 force constants of an adsorbate by finite differences in our DFT code, 4 runs (190 atoms): 4,054 to 7,066 s each on 16 vCPUs (AMD EPYC, Intel Xeon)."]}